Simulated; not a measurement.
{"formula": "Mg2Rh3Ga5", "space_group": "C2/c", "property": "orbital make-up of the electronic states", "method": {"name": "r²SCAN, with Löwdin's projections of the states", "program": "our DFT code", "known_error": "In our tests on 61 crystals, our DFT code and VASP agreed within 0.05 eV on a centre and 1 point on a share nine times in ten, but another choice of orbitals often changes a share by 10 to 60% of itself, and typically moves a centre by 0.1 eV, or by 0.3 for an early metal's d and 0.7 for a metal's p."}, "notes": ["Our DFT code projects the states on free atoms' orbitals, made orthogonal by Löwdin's method, and our own script averages over energy, so counts and shares are approximate.", "A shell's centre is the mean energy of the middle 80% of its filled states, over all its element's atoms, and its marks are the means around their 10% and 90% points. Its count includes its share of the bonds, so a formally empty shell has one too.", "Energies are from the Fermi level, and states are counted down to −12 eV, or −17 for Ga 4s and Ga 4p. A shell may have gaps between its marks, so its centre is a mean and needn't be a level. Weight in a distant band can pull a mark far out, and the centre too.", "Densities of states are of both spins, and are converged to about 5%, except beside narrow peaks and in dips. Those at the Fermi level are averaged over about 0.1 eV, so beside a steep edge they take in its tail.", "The rest of the states lies in shells that aren't named, such as most elements' outer s, or in no orbital, as between the atoms. Most metals' empty p shells aren't projected on, so their neighbours' counts and shares take in part of that weight."], "values": {"filled_shells": {"Rh 4d": {"electrons_per_atom": 8.5, "centre_eV": -2.82, "lower_mark_eV": -4.8, "upper_mark_eV": -1.3}, "Ga 4s": {"electrons_per_atom": 1.1, "centre_eV": -6.98, "lower_mark_eV": -10.0, "upper_mark_eV": -2.4}, "Ga 4p": {"electrons_per_atom": 2.3, "centre_eV": -3.88, "lower_mark_eV": -8.2, "upper_mark_eV": -0.8}}, "states_at_the_fermi_level_per_eV_per_atom": 0.36, "mean_states_per_eV_per_atom_in_ranges_from_the_fermi_level": {"−1.5 to 0 eV": 0.4, "−0.3 to 0 eV": 0.36, "0 to 0.3 eV": 0.34, "0 to 1.5 eV": 0.34}, "shares_at_the_fermi_level_percent": {"Ga 4p": 43, "Rh 4d": 40, "Ga 4s": 8, "the rest": 9}, "states_at_the_fermi_level_per_eV_per_atom_of_its_element": {"Rh 4d": 0.48, "Ga 4s": 0.058, "Ga 4p": 0.31}}, "structure": {"cell": {"a": 9.913, "b": 12.021, "c": 5.454, "beta": 103.91}, "sites": [["Mg", "8f", 0.1124, 0.2188, 0.0729], ["Rh", "4e", 0, 0.4847, 0.25], ["Rh", "8f", 0.1572, 0.1451, 0.5694], ["Ga", "4e", 0, 0.0011, 0.25], ["Ga", "8f", 0.1236, 0.3469, 0.5962], ["Ga", "8f", 0.2213, 0.4561, 0.0546]], "relaxed_in": "r²SCAN", "starting_structure": "a calculated one from the Alexandria database"}, "ground_state": {"method": "r²SCAN", "program": "our DFT code", "energy_above_hull_meV_per_atom": 90, "magnetic_order": "none"}, "notes_on_the_results": {"notes": ["Within 1.5 eV of the Fermi level the density of states, per eV and atom and averaged over about 0.1 eV, is highest (0.72) at the lower end of that range. Within 1.5 eV of the Fermi level it is lowest (0.26) at the upper end of that range."]}, "run_times": {"this_property": ["Our DFT code, r²SCAN single point with density of states (20 atoms, 175 k-points, 1,053-point k-mesh for the density of states): 2.4 min on 16 vCPUs (Intel Xeon)."]}}